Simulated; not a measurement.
{"formula": "Ga3AlP4", "space_group": "P-43m", "property": "a dopant's or impurity's charge states, levels and formation energy", "of": {"defect": "I on P's site"}, "series": ["Guests on P's site in Ga3AlP4 (P-43m)", "I on P's site in different crystals"], "results": {"r²SCAN": {"method": {"name": "r²SCAN supercell at one k-point, searched from several starting structures in PBEsol, corrected for its size, and set against HSE06's band edges, with the energies of the states that are stable or nearly so from a larger supercell of 96 atoms", "program": "VASP 6.6.1 for the supercells and the alignment of the band edges, and our DFT code for the host's permittivities, gap in HSE06 and competing phases, with our own scripts for the search, the relaxations and the size correction", "known_error": "As it's run here, against 16 measured levels of s and p elements on a site (12 in Si or Ge), this method was 0.09 eV off on average, or 7% of the gap (34% at worst), where guessing mid-gap is 31% off. That passed our mark. It gave no value for 2 more. The tests of the method as it's run here weren't blind: the calculation, and our rules for which values count, were refined after results on those cases had been seen, though nothing was fitted to them. Formation energies were checked only for 8 interstitial 3d metals in Si, and were 0.43 eV (16%) from measured ones on average, and mostly too low.", "formation_energies": "They are VASP's, all shifted by under 0.01 eV, which is our DFT code's difference from it on single points at a charge of +2, each with its own elements. That is because VASP's PAW files here are lighter."}, "values": {"host_band_gap_in_HSE06_eV": 2.29, "stable_charges": [2, 0], "further_charges_may_be_stable": true, "transition_levels": [{"charges": "+2/0", "above_valence_band_eV": 1.75, "below_conduction_band_eV": 0.54}], "formation_energy_with_fermi_level_at_valence_band_top_eV": {"+2": 0.1, "+1": 1.97, "0": 3.61}, "formation_energy_with_fermi_level_in_mid_gap_eV": 2.39, "growth_for_these_energies": {"favours_the_defect": "most", "chemical_potentials_from_elements_at_0_K_eV": {"I": -1.06, "P": -1.05}, "in_equilibrium_with": ["elemental Ga", "I₂ gas at 1000 K and 1 bar", "solid GaP from the Materials Project"]}}, "bader_charges": {"method": "Bader's partition of r²SCAN's density in our DFT code, on VASP's structures and spins, in units of e. They are usually much smaller than formal charges.", "by_the_cell's_charge": {"+2": {"guest": -0.52, "atom_that_it_replaces": -1.24, "nearest_neighbours": [{"element": "Ga", "count": 3, "mean_charge": 0.92, "in_the_perfect_crystal": 0.92}, {"element": "Al", "count": 1, "mean_charge": 2.2, "in_the_perfect_crystal": 2.21}]}, "0": {"guest": -0.59, "atom_that_it_replaces": -1.24, "nearest_neighbours": [{"element": "Ga", "count": 2, "mean_charge": 0.87, "in_the_perfect_crystal": 0.92}, {"element": "Al", "count": 1, "mean_charge": 2.19, "in_the_perfect_crystal": 2.21}]}}}, "second_code": {"method": "Our DFT code repeated the stable states in r²SCAN as single points on VASP's structures and spins, with its own PAW files and its own energies of the elements. It then searched each for a lower electronic state, with the spin free and the atoms held. The structures, the band edges, any change in a larger supercell and any hydrogen-like estimate are taken from the first calculation, so those aren't checked.", "levels_above_valence_band": {"(+2/0)": {"VASP_eV": 1.75, "dft_eV": 1.75, "difference_as_percent_of_the_gap": 0.2}}, "formation_energy_from_the_elements_in_mid_gap": {"VASP_eV": 2.38, "dft_eV": 2.38, "difference_as_percent": -0.2}, "search_by_charge": {"+2": "It found no state more than 0.05 eV lower.", "0": "It found no state more than 0.05 eV lower."}}}, "HSE06": {"method": {"name": "HSE06 supercell at one k-point, with the atoms relaxed from where r²SCAN left them after a search in PBEsol, and corrected for its size, with r²SCAN's changes of energy in a larger supercell of 96 atoms", "program": "Our DFT code, after the semilocal runs in VASP 6.6.1, with our own scripts for the search, the relaxations and the size correction", "known_error": "As it's run here, against 18 measured levels of s and p elements on a site (13 in Si or Ge), this method was 0.08 eV off on average, or 9% of the gap (36% at worst), and mostly too high, where guessing mid-gap is 32% off. That passed our mark. The tests of the method as it's run here weren't blind: the calculation, and our rules for which values count, were refined after results on those cases had been seen, though nothing was fitted to them."}, "values": {"host_band_gap_eV": 2.29, "stable_charges": [2, 1, 0], "further_charges_may_be_stable": true, "transition_levels": [{"charges": "+2/+1", "above_valence_band_eV": 1.75, "below_conduction_band_eV": 0.54, "doubt": "One of its states may have a widely spread carrier, so it is less sure"}, {"charges": "+1/0", "above_valence_band_eV": 1.83, "below_conduction_band_eV": 0.46, "doubt": "One of its states may have a widely spread carrier, so it is less sure"}]}}, "DD-RSH-CAM": {"method": {"name": "DD-RSH-CAM supercell at one k-point, with the atoms relaxed from where r²SCAN left them after a search in PBEsol, and corrected for its size, with r²SCAN's changes of energy in a larger supercell of 96 atoms", "program": "Our DFT code, after the semilocal runs in VASP 6.6.1, with our own scripts for the search, the relaxations and the size correction", "known_error": "As it's run here, against 16 measured levels of s and p elements on a site (13 in Si or Ge), this method was 0.10 eV off on average, or 10% of the gap (42% at worst), and mostly too high, where guessing mid-gap is 31% off. That passed our mark. It gave no value for 2 more. The tests of the method as it's run here weren't blind: the calculation, and our rules for which values count, were refined after results on those cases had been seen, though nothing was fitted to them."}, "values": {"stable_charges": null, "transition_levels": null}}}, "agreement": "The functionals r²SCAN and HSE06 agree that this defect can turn positive (a donor level), but not on its charges: in r²SCAN it is stable at a charge of +2 and 0; in HSE06 at +2, +1 and 0. A level counts here however deep it is, and needn't dope the crystal. Further charges may be stable in each. The defect has no settled list of charges in DD-RSH-CAM. No level has a value in two of them. Levels that aren't settled in DD-RSH-CAM are left out of this comparison, and may differ more. These results aren't independent: the hybrids start from r²SCAN's structures and spins, or from each other's, and try no other charge, and r²SCAN takes HSE06's band edges.", "formation_energy_from_the_elements_in_mid_gap": {"about": "The guest comes from its element at 0 K, and any atom that it replaces returns to its own, so no compound limits their chemical potentials. The Fermi level is in the middle of HSE06's gap, and each method has its own lowest charge there. The elements have r²SCAN's structures and magnetic orders in each method, but for weak moments and moves worth under 0.05 eV, and any change that r²SCAN found in a larger supercell is added in each. Unless it's noted otherwise, the r²SCAN and rev-vdW-DF2 values are VASP's, shifted by our DFT code's difference from it on single points in r²SCAN. The HSE06 value comes from the same code and supercells as its levels, with no dispersion forces. The rev-vdW-DF2 value comes from single points in VASP on r²SCAN's structures and spins, at each charge within 0.5 eV of the lowest in r²SCAN. HSE06's and rev-vdW-DF2's formation energies haven't been checked against measurements.", "r²SCAN": {"program": "VASP, shifted towards our DFT code", "charge": 2, "energy_eV": 2.38}, "HSE06": {"program": "our DFT code", "charge": 2, "energy_eV": 2.31, "by_charge_with_fermi_level_at_valence_band_top_eV": {"+2": 0.02, "+1": 1.77, "0": 3.6}}, "rev-vdW-DF2": {"program": "VASP, shifted towards our DFT code", "charge": 2, "energy_eV": 2.35}, "agreement": {"on_the_sign": "they agree", "spread_eV": 0.07, "spread_as_percent_of_the_mean_size": 3}}, "explaining_quantities": {"about": "These are for the first supercell, and the charges that came out stable, except those whose energy is only an estimate. Each functional relaxes from the last one's structure, and stops once it's predicted to gain under 8 meV more (16 in r²SCAN, after its first step), so distances may be a few hundredths of an Å off its own minimum, or still the last one's. One k-point can split bonds that should be equal, by as much as 6% for a soft centre in a narrow gap, and so a splitting of that size doesn't show a real distortion. A guest's move off its site may be false too. Orbitals are Kohn–Sham ones at the supercell's one k-point, which misses the band edges, and count from that functional's own valence-band top with no correction for the cell's charge, so they aren't transition levels. The nearest atoms needn't all be bonded.", "host_band_edges_on_r²SCAN's_structure_with_the_mean_potentials_aligned": {"r²SCAN": {"valence_band_top_eV": 0.0, "conduction_band_bottom_eV": 1.89}, "HSE06": {"valence_band_top_eV": -0.26, "conduction_band_bottom_eV": 2.03}}, "host_static_permittivity_in_r²SCAN_principal_values": [10.9, 10.9, 10.9], "r²SCAN": {"moments_and_shares": "within VASP's atomic spheres", "nearest_atoms_of_the_replaced_atom_Å": {"Ga": [2.36, 2.36, 2.36], "Al": [2.36]}, "by_charge": {"+2": {"nearest_atoms_Å": {"Al": [2.72], "Ga": [2.8, 2.8, 2.82]}, "guest_off_its_site_Å": 0.02, "largest_move_of_a_host_atom_Å": 0.44, "the_cell's_moment_μB": 0, "highest_filled_orbital": {"eV": -0.78, "percent_on_the_guest": 1}, "lowest_empty_orbital": {"eV": 1.78, "percent_on_the_guest": 5}}, "0": {"nearest_atoms_Å": {"Al": [2.66], "Ga": [2.78, 2.9, 3.52]}, "guest_off_its_site_Å": 0.06, "largest_move_of_a_host_atom_Å": 1.22, "the_cell's_moment_μB": 0, "highest_filled_orbital": {"eV": 1.33, "percent_on_the_guest": 1}, "lowest_empty_orbital": {"eV": 2.07, "percent_on_the_guest": 3}}}}, "HSE06": {"moments_and_shares": "Hirshfeld's and Voronoi's, in our DFT code", "nearest_atoms_of_the_replaced_atom_Å": {"Ga": [2.36, 2.36, 2.36], "Al": [2.36]}, "by_charge": {"+2": {"nearest_atoms_Å": {"Al": [2.72], "Ga": [2.8, 2.8, 2.81]}, "guest_off_its_site_Å": 0.01, "largest_move_of_a_host_atom_Å": 0.44, "the_cell's_moment_μB": 0, "highest_filled_orbital": {"eV": -0.82, "percent_on_the_guest": 1}, "lowest_empty_orbital": {"eV": 2.2, "percent_on_the_guest": 3}}, "+1": {"nearest_atoms_Å": {"Al": [2.69], "Ga": [2.82, 2.89, 2.89]}, "guest_off_its_site_Å": 0.0, "largest_move_of_a_host_atom_Å": 0.53, "the_cell's_moment_μB": 1, "moment_on_the_guest_μB": 0.03, "highest_filled_orbital": {"eV": 1.84, "percent_on_the_guest": 3}, "lowest_empty_orbital": {"eV": 2.24, "percent_on_the_guest": 3}}, "0": {"nearest_atoms_Å": {"Al": [2.67], "Ga": [2.78, 2.89, 3.48]}, "guest_off_its_site_Å": 0.1, "largest_move_of_a_host_atom_Å": 1.22, "the_cell's_moment_μB": 0, "highest_filled_orbital": {"eV": 1.48, "percent_on_the_guest": 1}, "lowest_empty_orbital": {"eV": 2.48, "percent_on_the_guest": 3}}}}, "DD-RSH-CAM": {"moments_and_shares": "Hirshfeld's and Voronoi's, in our DFT code", "nearest_atoms_of_the_replaced_atom_Å": {"Al": [2.35], "Ga": [2.37, 2.37, 2.37]}, "by_charge": {"+2": {"is_settled": false, "nearest_atoms_Å": {"Al": [2.72], "Ga": [2.79, 2.79, 2.8]}, "guest_off_its_site_Å": 0.02, "largest_move_of_a_host_atom_Å": 0.43, "the_cell's_moment_μB": 0, "highest_filled_orbital": {"eV": -0.8, "percent_on_the_guest": 1}, "lowest_empty_orbital": {"eV": 2.32, "percent_on_the_guest": 3}}, "+1": {"is_settled": false, "nearest_atoms_Å": {"Al": [2.7], "Ga": [2.81, 2.88, 2.88]}, "guest_off_its_site_Å": 0.02, "largest_move_of_a_host_atom_Å": 0.52, "the_cell's_moment_μB": 1, "moment_on_the_guest_μB": 0.03, "highest_filled_orbital": {"eV": 1.79, "percent_on_the_guest": 3}, "lowest_empty_orbital": {"eV": 2.36, "percent_on_the_guest": 3}}, "0": {"is_settled": false, "nearest_atoms_Å": {"Al": [2.67], "Ga": [2.78, 2.89, 3.45]}, "guest_off_its_site_Å": 0.11, "largest_move_of_a_host_atom_Å": 1.2, "the_cell's_moment_μB": 0, "highest_filled_orbital": {"eV": 1.47, "percent_on_the_guest": 1}, "lowest_empty_orbital": {"eV": 2.6, "percent_on_the_guest": 3}}}}}, "structure": {"host": {"relaxed_in": "r²SCAN", "relaxed_by": "our DFT code", "cell": {"a": 5.459}, "sites": [["Ga", "3c", 0, 0.5, 0.5], ["Al", "1a", 0, 0, 0], ["P", "4e", 0.25, 0.25, 0.25]], "starting_structure": "an ordered model of a disordered alloy, made by putting other elements into a structure from the Materials Project or the Crystallography Open Database and relaxing it with the learned potential PET-OMat"}, "defect_in_r²SCAN": {"supercell_vectors_Å": [[-5.459, -5.459, 5.459], [-5.459, 5.459, 5.459], [-5.459, 0.0, -10.919]], "the_16_nearest_atoms_from_the_guest_by_charge_Å": {"+2": [["Al", -1.57, -1.58, -1.57], ["Ga", -1.61, 1.61, 1.62], ["Ga", 1.62, 1.61, -1.62], ["Ga", 1.63, -1.63, 1.62], ["P", -2.76, 0.01, -2.76], ["P", -2.77, 2.76, -0.02], ["P", -0.02, 2.76, -2.77], ["P", 0.02, -2.77, -2.76], ["P", -2.77, -0.02, 2.77], ["P", 0.03, 2.76, 2.77], ["P", -2.76, -2.77, 0.02], ["P", 2.78, 2.76, 0.02], ["P", 2.78, -0.03, -2.76], ["P", 2.78, 0.01, 2.77], ["P", 2.78, -2.78, -0.01], ["P", -0.01, -2.79, 2.78]], "0": [["Al", -1.48, -1.56, -1.57], ["Ga", 1.62, -1.64, 1.55], ["Ga", 1.69, 1.65, -1.69], ["Ga", -2.01, 2.05, 2.04], ["P", 0.14, 2.73, 2.73], ["P", -2.74, -0.09, 2.72], ["P", -2.74, 2.73, -0.09], ["P", -2.72, -2.8, -0.04], ["P", -2.72, -0.03, -2.81], ["P", 0.02, -2.81, 2.73], ["P", 2.81, -0.03, 2.73], ["P", -0.01, 2.75, -2.81], ["P", 2.82, 2.74, 0.0], ["P", 2.78, -0.04, -2.8], ["P", 0.05, -2.8, -2.8], ["P", 2.79, -2.81, -0.06]]}}}, "notes": {"on all the methods": ["Charges from +2 to 0 were calculated, in a supercell of 48 atoms whose images lie 9.5 Å apart. There, at one mean-value k-point, away from Γ, VASP relaxed 35 defect structures with PBEsol, and then, with r²SCAN, the best at each charge that the defect held. A relaxation stops, often at its first step in the second functional, once it is predicted to gain under 4 meV more in the first or 8 meV in the second (16 after its first step), and that gain is counted. One that runs out of steps may have up to 50 meV left. The size correction (after Kumagai and Oba) uses a static permittivity of 10.9. Of the structures in PBEsol, 20 began from random distortions, at charges of +2, +1 and 0. Where PBEsol left other forms near the best there, the lowest few were relaxed in r²SCAN too. Last, two in PBEsol began from the best structure of a nearby charge. That stage found no clearly lower state that is counted.", "Every value leaves out spin–orbit coupling, which in r²SCAN narrows the host's gap by 0.02 eV (1%).", "The host was relaxed with its symmetry kept. On a coarser k-mesh that both codes took, VASP's gap with the supercell's PAW files differs from our DFT code's in HSE06 by +0.000 eV (+0.0%), and in DD-RSH-CAM by +0.007 eV (+0.3%).", "DD-RSH-CAM's share of exact exchange comes from the electronic permittivity in r²SCAN, and wasn't made self-consistent. Fitted to the screening in the random-phase approximation on r²SCAN's bands, its inverse range is 1.25 Å⁻¹.", "The search can still miss a lower structure. In 91 settled defects of a random sample, twelve further random starting structures at each charge that they held lowered the least energy at some Fermi level by over 0.1 eV in 11, in r²SCAN's first supercell. The median of those falls was 0.4 eV (17% of the gap), and the largest 1.9 eV. Counting unstable charges too, 27 of 424 states fell by over 0.1 eV. This record's values include no such further random structures.", "To scale any error here, 0.1 eV is 4.4% of this crystal's gap in HSE06. The tests and other runs of ours that the methods' notes cite mostly used earlier builds of the programs."], "on r²SCAN": ["Aligned by the mean electrostatic potential, HSE06's valence-band top lies 0.26 eV below r²SCAN's, and its conduction-band bottom 0.14 eV above r²SCAN's, whose gap is 1.89 eV with the supercell's settings. Unless it is said below, a deep level stays put while those edges move, so its depth changes by that edge's shift.", "With r²SCAN, VASP also relaxed the states that are stable or nearly so in a larger supercell, of 96 atoms whose images lie 13.4 Å apart, and corrected them likewise. That changed their energies by −0.04 eV at +2, +0.06 eV at +1 and +0.08 eV at 0. The results include those changes, while the structures and the relaxation that follows a capture are the first cell's. Any other charge takes the change of the nearest one that was repeated. Counting from the valence-band top, the first cell alone gave (+2/0) at 1.69 eV.", "The level (+2/0) takes more than one electron at once (negative U), and there the charge +1 lies 0.11 eV higher.", "At a charge of +2, it has 1 Al at 2.72 Å and 3 Ga at 2.81 Å, where P had 3 Ga at 2.36 Å and 1 Al at 2.36 Å. At a charge of 0, it has 1 Al at 2.66 Å and 2 Ga at 2.78 to 2.90 Å, where P had 3 Ga at 2.36 Å and 1 Al at 2.36 Å (of which 1 Ga is now 3.52 Å away), and one Ga atom has moved 1.2 Å away from the defect's site.", "These energies put the crystal 3 meV per atom above its competing phases of other formulas, which is within the functional's error, so it is taken as level with them, which narrows the chemical potentials' range or fixes them.", "The following capture's numbers are only for information, and aren't settled, since a carrier has a wide orbital, which so small a cell confines. At a charge of 0 the defect can capture a hole from the valence-band top, which frees 1.64 eV. The atoms then move, by 6.0 amu^½ Å in mass-weighted distance. Any error in HSE06's gap passes into these energies. This capture is at the level (+1/0), 1.64 eV above the valence-band top and 0.65 eV below the conduction-band bottom. That isn't among the levels above, since the state at a charge of +1 misses being stable by 0.11 eV where it comes nearest. In that state, with one unpaired electron and 34% of the atoms' spin on three Ga, it has 1 Al at 2.70 Å and 3 Ga at 2.81 to 2.86 Å, where P had 3 Ga at 2.36 Å and 1 Al at 2.36 Å.", "No run was made at a negative charge, since the search stops where PBEsol shows no level of the defect's own for more electrons, so such a state isn't ruled out.", "I₂ is taken as no richer than at 1000 K and 1 bar, and all else is at 0 K.", "The supercell's shape and volume were held, and the strain around this I reaches its images, so the formation energies may be too high or too low.", "The chemical potentials rest on energies at 0 K in r²SCAN, by our DFT code, of the elements, the host and any competing phases, each relaxed within its symmetry and searched for lower magnetic states in small cells. Those phases were picked from lists of known and predicted crystals by earlier calculations and learned potentials' estimates, so one may have been missed. Unmeasured cells that seem to be only the host with a little of the guest weren't counted.", "Only the nearest neighbours are listed, so longer bonds may be left out."], "on HSE06": ["Our DFT code then relaxed the perfect cell and three of the defect's structures in HSE06, on the same lattice. The perfect cell's atoms hardly moved. The valence-band top and the gap of 2.29 eV are HSE06's by our DFT code for the crystal's own cell, whose atoms were relaxed likewise, but on a k-mesh and with its symmetry kept. That hardly changed the gap.", "At each structure's end our DFT code searched for a lower electronic state, with the net spin free. The atoms were held in that search, so it can miss a state that is lower only once they have moved. For the states that count it found none more than 0.03 eV lower.", "With r²SCAN, VASP also relaxed the states that are stable or nearly so in a larger supercell, of 96 atoms whose images lie 13.4 Å apart, and corrected them likewise. That changed their energies by −0.04 eV at +2, +0.06 eV at +1 and +0.08 eV at 0. HSE06 wasn't run in that cell, and its energies at those charges are given the same changes. Any other charge takes the change of the nearest one that was repeated.", "As the Fermi level rises through the gap, the defect's charge goes from +2 to +1, then 0. (+2/+1) lies 1.75 eV above the valence-band top and 0.54 eV below the conduction-band bottom. (+1/0) lies 1.83 eV above the valence-band top and 0.46 eV below the conduction-band bottom. No negative state was found to be stable in the gap.", "Counting from the valence-band top, the study from r²SCAN's energies, in the same gap, has (+2/0) at 1.75 eV.", "At a charge of +2, it has 1 Al at 2.72 Å and 3 Ga at 2.80 Å, where P had 3 Ga at 2.36 Å and 1 Al at 2.36 Å. At a charge of +1, with one unpaired electron, it has 1 Al at 2.69 Å and 3 Ga at 2.82 to 2.89 Å, where P had 3 Ga at 2.36 Å and 1 Al at 2.36 Å. At a charge of 0, it has 1 Al at 2.67 Å and 2 Ga at 2.78 to 2.89 Å, where P had 3 Ga at 2.36 Å and 1 Al at 2.36 Å (of which 1 Ga is now 3.48 Å away), and one Ga atom has moved 1.2 Å away from the defect's site.", "The defect's own relaxation in HSE06 gained 0.00 eV at +2, 0.01 eV at +1 and 0.01 eV at 0. At a charge of +1 a carrier has a wide orbital, which in so small a cell gains up to 0.13 eV too much by exchange with itself, so it may be bound that much less.", "The following capture's numbers are only for information, and aren't settled, since a carrier has a wide orbital, which so small a cell confines. At a charge of +1 the defect can capture a hole from the valence-band top, which frees 1.75 eV. The atoms then move, by 1.2 amu^½ Å in mass-weighted distance, and give 0.09 eV to phonons, so the emission peaks at 1.66 eV. Of that relaxation, 0.03 eV is the correction for the cell's size, mostly for the ions' polarisation beyond it. The motion and its forces are only those within the cell. They relax too little within the cell for the phonons' energy to be told from noise, but by a classical estimate the band is 0.16 eV wide at half its height at 300 K. As it came, that energy is 28 meV, for a Huang–Rhys factor of 3.1, which is only for information. The two states' parabolas cross 7.7 eV up, which is the classical barrier to capture without light. Any error in HSE06's gap passes into these energies.", "No run was made at a negative charge, since the search stops where PBEsol shows no level of the defect's own for more electrons, so such a state isn't ruled out.", "The charge +1 is stable by only 0.04 eV, which is within this method's error, so it may not be stable at all.", "Only the nearest neighbours are listed, so longer bonds may be left out."], "on DD-RSH-CAM": ["Our DFT code then relaxed the perfect cell and three of the defect's structures in DD-RSH-CAM, on the same lattice. The perfect cell's atoms moved by up to 0.01 Å, which gained 0.01 eV, and the defect's structures were given the same moves beforehand. The valence-band top and the gap of 2.38 eV are DD-RSH-CAM's by our DFT code for the crystal's own cell, whose atoms were relaxed likewise, but on a k-mesh and with its symmetry kept. That widened the gap by 0.01 eV. DD-RSH-CAM's share of exact exchange falls from 100% at short range to 11% at long range, which is the inverse of the crystal's electronic permittivity, and is half way between at 0.4 Å.", "At each structure's end our DFT code searched for a lower electronic state, with the net spin free. The atoms were held in that search, so it can miss a state that is lower only once they have moved. For the states that count it found none more than 0.03 eV lower.", "With r²SCAN, VASP also relaxed the states that are stable or nearly so in a larger supercell, of 96 atoms whose images lie 13.4 Å apart, and corrected them likewise. That changed their energies by −0.04 eV at +2, +0.06 eV at +1 and +0.08 eV at 0. DD-RSH-CAM wasn't run in that cell, and its energies at those charges are given the same changes. Any other charge takes the change of the nearest one that was repeated.", "Its levels in DD-RSH-CAM aren't settled, since at a charge of +1 a carrier has a wide orbital, which in so small a cell gains up to 0.2 eV too much by exchange with itself.", "Counting from the valence-band top, the study from r²SCAN's energies, in HSE06's gap of 2.3 eV, has (+2/0) at 1.75 eV. That puts (+2/0) 0.54 eV below HSE06's conduction-band bottom.", "These further numbers aren't settled. By DD-RSH-CAM's own states, at +2, +1 and 0, (+2/+1) lies 0.59 eV below the conduction-band bottom, and (+1/0) lies 0.49 eV below the conduction-band bottom. The energy of so spread an electron depends on the cell. At its one k-point, the perfect crystal's lowest empty level lies 0.27 eV above the conduction-band bottom, and the electron gains up to 0.21 eV by exchange with itself."]}, "run_times": ["HSE06 single point, with a search for lower states, in our DFT code, 2 runs (48 atoms): 40 to 96 s each on 8 vCPUs (AMD EPYC).", "HSE06 relaxation, with a search for lower states, in our DFT code, 4 runs (48 atoms): 35 to 257 s each on 8 vCPUs (AMD EPYC, Intel Xeon).", "HSE06 band edges of the host in our DFT code (8 atoms): 6 s on 16 vCPUs (AMD EPYC).", "HSE06 relaxation of the host's own cell in our DFT code (8 atoms): 9 s on 8 vCPUs (AMD EPYC).", "HSE06 band edges of the host in our DFT code (8 atoms): 7 s on 8 vCPUs (AMD EPYC).", "DD-RSH-CAM single point, with a search for lower states, in our DFT code (48 atoms): 88 s on 8 vCPUs (AMD EPYC).", "DD-RSH-CAM relaxation, with a search for lower states, in our DFT code, 4 runs (48 atoms): 55 to 373 s each on 8 vCPUs (AMD EPYC, Intel Xeon).", "DD-RSH-CAM band edges of the host in our DFT code (8 atoms): 7 s on 16 vCPUs (AMD EPYC).", "DD-RSH-CAM relaxation of the host's own cell in our DFT code (8 atoms): 35 s on 8 vCPUs (Intel Xeon).", "DD-RSH-CAM band edges of the host in our DFT code (8 atoms): 15 s on 8 vCPUs (AMD EPYC).", "HSE06 single point of a reference in our DFT code, 2 runs (4 atoms): 9 to 17 s each on 8 vCPUs (AMD EPYC).", "r²SCAN single point, with a search for lower states, in our DFT code, 3 runs (48 atoms): 28 to 65 s each on 8 vCPUs (AMD EPYC, Intel Xeon).", "r²SCAN single point of a reference in our DFT code, 2 runs (4 atoms): 3 s each on 8 vCPUs (AMD EPYC)."]}